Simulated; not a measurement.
{"series": "Competing phases: rutile TiO₂ with 2 M for Ti and 1 W for Ti in 16 formula units, in the lowest arrangement found, stress-free", "what_changes": "M", "about": "These values are gathered from the members' own records, and the series may have further members that aren't given here. A pair of members is compared in the methods that have both. The methods disagree on it if two put it in opposite orders, each by more than any stated margin, and it's otherwise too close to tell if one is within that margin. Signs are counted likewise. A percentage is null where the mean size is within the margin. Agreement between methods doesn't show that they're right.", "quantities": [{"quantity": "the anatase phase's energy over the rutile one's, in meV per formula unit", "methods_and_checks": ["DFT in VASP at 0 K, in small ordered cells, from structures that the learned potential PET-MAD proposed. Each functional has its own relaxations, but for HSE06, which is on the r²SCAN+rVV10 structures. Of the checks against measurements that bear on such cells, r²SCAN+rVV10 passed none and missed 1, as the members' records say. A doped cell is one arrangement in one shape of cell, either of which can decide the sign of a change. Every method here puts undoped anatase, brookite and α-PbO₂-type TiO₂ below rutile, though all three are measured to lie above it."], "members": [{"member": "Ga", "r²SCAN+rVV10": 37.9, "PBEsol": -21.3, "LDA": 9.9, "HSE06": -52.8}, {"member": "In", "note": "As the cell repeats, its added In and W atoms form endless rows of sites under 4.7 Å apart. ", "r²SCAN+rVV10": 33.7, "PBEsol": -26.4, "LDA": 3.0, "HSE06": -58.9}, {"member": "La", "note": "As the cell repeats, its added La and W atoms form endless rows of sites under 4.7 Å apart, with the arrangement that is lowest in r²SCAN+rVV10 and the LDA. The rutile cell ends in another form in PBEsol than in r²SCAN+rVV10 and the LDA, so their values are for different structures, in which some distances differ by about 1.4 Å or more, even at one volume. The rutile cell is partly rebuilt, since in r²SCAN+rVV10, PBEsol and the LDA its framework has 2 bonds that the ideal phase lacks. The anatase cell ends in another form in PBEsol than in r²SCAN+rVV10 and the LDA, so their values are for different structures, in which some distances differ by about 2.7 Å or more, even at one volume. The anatase cell is partly rebuilt, since in r²SCAN+rVV10 and the LDA its framework has 4 bonds that the ideal phase lacks. HSE06's energy for the rutile cell isn't for the form that r²SCAN+rVV10 kept, but for another of that functional's relaxed forms, which HSE06 puts 15 meV per formula unit lower. HSE06's energy for the anatase cell isn't for the form that r²SCAN+rVV10 kept, but for another of that functional's relaxed forms, which HSE06 puts 20 meV per formula unit lower.", "r²SCAN+rVV10": -13.8, "PBEsol": -52.2, "LDA": -36.5, "HSE06": -83.1}, {"member": "Sc", "r²SCAN+rVV10": 7.4, "PBEsol": -51.0, "LDA": -22.6, "HSE06": -83.0}, {"member": "Y", "note": "As the cell repeats, its added Y and W atoms form endless rows of sites under 4.7 Å apart. ", "r²SCAN+rVV10": 14.4, "PBEsol": -46.3, "LDA": -10.2, "HSE06": -86.8}], "agreement": {"margin": 1.5, "all methods": {"on_each_member's_sign": {"agree": 1, "disagree": 4}, "on_each_pair's_order": {"agree": 7, "disagree": 2, "too_close_to_tell": 1}}, "PBEsol against r²SCAN+rVV10": {"on_each_member's_sign": {"agree": 1, "disagree": 4}, "on_each_pair's_order": {"agree": 9, "disagree": 0, "too_close_to_tell": 1}, "mean_difference": -55.4, "mean_absolute_difference_as_percent_of_the_mean_size": 258.2, "mean_absolute_difference_in_changes_between_members_as_percent_of_their_mean_size": 35.7}, "LDA against r²SCAN+rVV10": {"on_each_member's_sign": {"agree": 3, "disagree": 2}, "on_each_pair's_order": {"agree": 10, "disagree": 0}, "mean_difference": -27.2, "mean_absolute_difference_as_percent_of_the_mean_size": 126.9, "mean_absolute_difference_in_changes_between_members_as_percent_of_their_mean_size": 16.5}, "HSE06 against r²SCAN+rVV10": {"on_each_member's_sign": {"agree": 1, "disagree": 4}, "on_each_pair's_order": {"agree": 7, "disagree": 2, "too_close_to_tell": 1}, "mean_difference": -88.8, "mean_absolute_difference_as_percent_of_the_mean_size": 414.4, "mean_absolute_difference_in_changes_between_members_as_percent_of_their_mean_size": 50.9}}}, {"quantity": "the α-PbO₂-type phase's energy over the rutile one's, in meV per formula unit", "methods_and_checks": ["DFT in VASP at 0 K, in small ordered cells, from structures that the learned potential PET-MAD proposed. Each functional has its own relaxations, but for HSE06, which is on the r²SCAN+rVV10 structures. Of the checks against measurements that bear on such cells, r²SCAN+rVV10 passed none and missed 1, as the members' records say. A doped cell is one arrangement in one shape of cell, either of which can decide the sign of a change. Every method here puts undoped anatase, brookite and α-PbO₂-type TiO₂ below rutile, though all three are measured to lie above it."], "members": [{"member": "Ga", "r²SCAN+rVV10": -15.4, "PBEsol": -11.9, "LDA": -17.9, "HSE06": 2.0}, {"member": "In", "note": "As the cell repeats, its added In and W atoms form endless rows of sites under 4.7 Å apart. ", "r²SCAN+rVV10": -47.2, "PBEsol": -38.6, "LDA": -46.0, "HSE06": -30.7}, {"member": "La", "note": "As the cell repeats, its added La and W atoms form endless rows of sites under 4.7 Å apart, with the arrangement that is lowest in r²SCAN+rVV10 and the LDA. The rutile cell ends in another form in PBEsol than in r²SCAN+rVV10 and the LDA, so their values are for different structures, in which some distances differ by about 1.4 Å or more, even at one volume. The rutile cell is partly rebuilt, since in r²SCAN+rVV10, PBEsol and the LDA its framework has 2 bonds that the ideal phase lacks. The α-PbO₂-type cell is partly rebuilt, since its framework has 5 bonds that the ideal phase lacks. HSE06's energy for the rutile cell isn't for the form that r²SCAN+rVV10 kept, but for another of that functional's relaxed forms, which HSE06 puts 15 meV per formula unit lower.", "r²SCAN+rVV10": -112.2, "PBEsol": -92.1, "LDA": -111.2, "HSE06": -83.7}, {"member": "Sc", "r²SCAN+rVV10": -34.8, "PBEsol": -27.5, "LDA": -33.5, "HSE06": -19.5}, {"member": "Y", "note": "As the cell repeats, its added Y and W atoms form endless rows of sites under 4.7 Å apart. The α-PbO₂-type cell is partly rebuilt, since its framework has 4 bonds that the ideal phase lacks.", "r²SCAN+rVV10": -81.7, "PBEsol": -67.4, "LDA": -78.0, "HSE06": -62.7}], "agreement": {"margin": 1.5, "all methods": {"on_each_member's_sign": {"agree": 4, "disagree": 1}, "on_each_pair's_order": {"agree": 10, "disagree": 0}}, "PBEsol against r²SCAN+rVV10": {"on_each_member's_sign": {"agree": 5, "disagree": 0}, "on_each_pair's_order": {"agree": 10, "disagree": 0}, "mean_difference": 10.8, "mean_absolute_difference_as_percent_of_the_mean_size": 18.5, "mean_absolute_difference_in_changes_between_members_as_percent_of_their_mean_size": 16.7}, "LDA against r²SCAN+rVV10": {"on_each_member's_sign": {"agree": 5, "disagree": 0}, "on_each_pair's_order": {"agree": 10, "disagree": 0}, "mean_difference": 0.94, "mean_absolute_difference_as_percent_of_the_mean_size": 3.3, "mean_absolute_difference_in_changes_between_members_as_percent_of_their_mean_size": 5.3}, "HSE06 against r²SCAN+rVV10": {"on_each_member's_sign": {"agree": 4, "disagree": 1}, "on_each_pair's_order": {"agree": 10, "disagree": 0}, "mean_difference": 19.3, "mean_absolute_difference_as_percent_of_the_mean_size": 33.2, "mean_absolute_difference_in_changes_between_members_as_percent_of_their_mean_size": 12.0}}}]}